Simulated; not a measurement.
{"formula": "AgAuSn2", "space_group": "R3m", "property": "relaxed structure and formation energy", "method": {"name": "r²SCAN", "program": "dft", "known_error": "On alloys and other crystals with few anions or none in our tests, it missed measured formation enthalpies by 0.05 eV per atom and volumes by 1.5% on average. Its competing phases and elements may have used any of our builds. Put on one zero, their energies agreed within 0.13 meV per atom in nine of ten, but about one magnetic run in fifty ended in another state."}, "notes": ["A learned potential took the relaxation's first steps, and DFT finished it. No distortion of lower symmetry was looked for, except any that an order of spins or orbitals brings, so the crystal may be unstable against one.", "The values with spin–orbit coupling rest on a further run, with no atom moved. All the others leave it out.", "The hull is built from a list of measured and predicted phases of these elements, in the same method. Most of those were relaxed by a learned potential and then loosely by DFT, which in a few left the potential's cell as it was.", "In our tests the cohesive energies of 22 transition metals missed by 0.4 eV per atom on average, and a compound carries its elements' errors in proportion.", "The states at the Fermi level are averaged over about 0.1 eV.", "A label such as Sn1 counts that element's sites, in the structure's order.", "The formation energy is relative to fcc Ag, fcc Au and grey Sn.", "Our list of phases has no other structure of this formula, so none was compared.", "r²SCAN puts grey tin, the reference for Sn, about 0.1 eV per atom too far below white tin, the metal (against the real difference in Mehl et al., arXiv:2010.07168). So a metal's formation energy can be about 0.1 eV too high for each Sn atom, as our fit to measured intermetallics also finds, with a wide scatter. That changes its energy above the hull only where elemental Sn is a competing phase."], "structure": {"cell": {"a": 4.381, "c": 17.041}, "sites": [["Ag", "3a", 0, 0, 0], ["Au", "3a", 0, 0, 0.1702], ["Sn", "3a", 0, 0, 0.5775], ["Sn", "3a", 0, 0, 0.7633]], "relaxed_in": "r²SCAN", "before_relaxation": {"source": "a calculated one from the Alexandria database", "space_group": "R3m", "cell": {"a": 4.445, "c": 17.054}, "sites": [["Ag", "3a", 0, 0, 0], ["Au", "3a", 0, 0, 0.172], ["Sn", "3a", 0, 0, 0.5785], ["Sn", "3a", 0, 0, 0.7648]]}}, "values": {"formation_energy_eV_per_atom": 0.042, "energy_above_hull_meV_per_atom": 114, "cohesive_energy_eV_per_atom": 3.16, "band_gap_eV": 0.0, "states_at_fermi_level_per_eV_per_atom": 0.36, "unenhanced_sommerfeld_coefficient_mJ_per_K2_per_mol_of_atoms": 0.85, "density_g_per_cm3": 9.54, "volume_Å3_per_atom": 23.61, "magnetic_order": "none", "formation_energy_with_spin_orbit_eV_per_atom": 0.037, "band_gap_with_spin_orbit_eV": 0.0, "states_at_fermi_level_with_spin_orbit_per_eV_per_atom": 0.37, "dimensions_of_bonding": 3, "is_polar": true, "nearest_neighbours_Å": {"Au–Sn": 2.82, "Ag–Au": 2.9}, "neighbours": {"Ag": "1 Au at 2.90 Å and 6 Sn (3 at 2.95 and 3 at 3.02 Å)", "Au": "6 Sn (3 at 2.82 and 3 at 2.83 Å) and 1 Ag at 2.90 Å", "Sn1": "3 Au at 2.83 Å, 3 Ag at 2.95 Å and 1 Sn at 3.17 Å", "Sn2": "3 Au at 2.82 Å, 3 Ag at 3.02 Å and 1 Sn at 3.17 Å"}, "lowest_mixture_of_other_formulas": [{"formula": "Au2Sn3", "space_group": "Pnma", "share_of_atoms": 0.625, "formation_energy_eV_per_atom": -0.115, "structure_is_from": "our own calculations"}, {"formula": "Ag", "share_of_atoms": 0.25}, {"formula": "Sn", "share_of_atoms": 0.125}], "energy_above_that_mixture_meV_per_atom": 114}, "notes_on_the_results": {"notes": ["No lower state came from starting with parallel spins."]}, "run_times": {"relaxation_and_ground_state": ["The learned potential PET-MAD, first guess at the structure, which DFT may not use (4 atoms): 18 s on 4 vCPUs (Intel Xeon).", "r²SCAN single point, 4 runs (4 atoms): from 9 s (320 k-points, light settings) to 12 s (320 k-points, spin-polarised, light settings) on 4 vCPUs (Intel Xeon), summing to 43 s.", "r²SCAN relaxation (4 atoms, 500 k-points, 5 steps): 26 s on 4 vCPUs (Intel Xeon).", "r²SCAN relaxation (4 atoms, 2,560 k-points, 5 steps): 9 s on 16 vCPUs (AMD EPYC).", "r²SCAN single point with band energies (4 atoms, 500 k-points, bands at 264 k-points): 19 s on 4 vCPUs (Intel Xeon).", "r²SCAN single point with density of states (4 atoms, 1,568 k-points): 26 s on 4 vCPUs (Intel Xeon).", "r²SCAN+SOC single point with density of states (4 atoms, 1,568 k-points): 40 s on 16 vCPUs (Intel Xeon).", "Together these used 22 vCPU-minutes."]}}